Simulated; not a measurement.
{"formula": "Cs3TlTh2Te6", "space_group": "C2/m", "property": "relaxed structure and formation energy", "method": {"name": "r²SCAN+rVV10", "program": "our DFT code"}, "notes": ["A learned potential took the relaxation's first steps, and DFT finished it. No distortion of lower symmetry was looked for, except any that an order of spins or orbitals brings, so the crystal may be unstable against one.", "The values with spin–orbit coupling rest on a further run, with no atom moved. All the others leave it out. In our tests on ThN and ThTe, the coupling raised the formation energy by 0.01 eV per atom in our DFT code, but by 0.06 and 0.03 in VASP.", "The hull is built from a list of measured and predicted phases of these elements, in the same method. Most of those were relaxed by a learned potential and then loosely by DFT, which in a few left the potential's cell as it was.", "In our tests the cohesive energies of Th to Cm missed by up to 1 eV per atom.", "Without spin–orbit coupling, which lowers free atoms of Tl, Pb, Bi and Po, the cohesive energy is too high.", "A label such as Cs1 counts that element's sites, in the structure's order.", "The formation energy is relative to bcc Cs, hcp Tl, fcc Th and trigonal Te.", "Our list of phases has no other structure of this formula, so none was compared.", "Thorium has no stable isotope, so this crystal is radioactive.", "Without spin–orbit coupling, a narrow gap in r²SCAN+rVV10 of a compound of Sb, Te, Hg or Tl can be too wide as well as too narrow.", "With spin–orbit coupling a gap in r²SCAN+rVV10 is usually too narrow, so it needn't be nearer the real one than the gap without."], "values": {"formation_energy_eV_per_atom": -1.322, "energy_above_hull_meV_per_atom": 9, "cohesive_energy_eV_per_atom": 4.02, "band_gap_eV": 1.1, "gap_is_direct": false, "least_direct_gap_eV": 1.32, "density_g_per_cm3": 5.91, "volume_Å3_per_atom": 42.92, "magnetic_order": "none", "formation_energy_with_spin_orbit_eV_per_atom": -1.309, "band_gap_with_spin_orbit_eV": 1.0, "least_direct_gap_with_spin_orbit_eV": 1.22, "dimensions_of_bonding": 3, "is_polar": false, "nearest_neighbours_Å": {"Th–Te": 2.97, "Tl–Te": 3.41, "Cs–Te": 3.69}, "neighbours": {"Cs1": "6 Te (4 at 3.69 and 2 at 3.85 Å)", "Cs2": "6 Te at 3.77 to 3.95 Å [CsTe₆ octahedron, angles 72 to 105°]", "Tl": "6 Te (4 at 3.41 and 2 at 3.59 Å) [TlTe₆ octahedron, angles 79 to 101°]", "Th": "6 Te at 2.97 to 3.26 Å [ThTe₆ octahedron, angles 83 to 96°]", "Te1": "2 Th at 3.14 Å (96° apart), 1 Tl at 3.59 Å and 3 Cs (1 at 3.82 and 2 at 3.84 Å)", "Te2": "3 Th (2 at 3.23 and 1 at 3.26 Å) and 3 Cs (1 at 3.85 and 2 at 3.95 Å)", "Te3": "1 Th at 2.97 Å, 2 Tl at 3.41 Å and 3 Cs (2 at 3.69 and 1 at 3.77 Å)"}, "lowest_mixture_of_other_formulas": [{"formula": "Cs2ThTe3", "space_group": "C2/m", "share_of_atoms": 0.75, "formation_energy_eV_per_atom": -1.466, "structure_is_from": "Alexandria"}, {"formula": "Tl2ThTe3", "space_group": "C2/m", "share_of_atoms": 0.25, "formation_energy_eV_per_atom": -0.927, "structure_is_from": "Alexandria"}], "energy_above_that_mixture_meV_per_atom": 9}, "structure": {"cell": {"a": 22.143, "b": 4.676, "c": 10.467, "beta": 108.08}, "sites": [["Cs", "2a", 0, 0, 0], ["Cs", "4i", 0.3467, 0, 0.6674], ["Tl", "2c", 0, 0, 0.5], ["Th", "4i", 0.3342, 0, 0.1695], ["Te", "4i", 0.17, 0, 0.6328], ["Te", "4i", 0.1797, 0, 0.0502], ["Te", "4i", 0.4751, 0, 0.2517]], "relaxed_in": "r²SCAN+rVV10", "before_relaxation": {"source": "a calculated one from the Alexandria database", "space_group": "C2/m", "cell": {"a": 22.358, "b": 4.732, "c": 10.606, "beta": 107.89}, "sites": [["Cs", "2a", 0, 0, 0], ["Cs", "4i", 0.3461, 0, 0.6637], ["Tl", "2c", 0, 0, 0.5], ["Th", "4i", 0.3339, 0, 0.1677], ["Te", "4i", 0.1704, 0, 0.638], ["Te", "4i", 0.1805, 0, 0.0482], ["Te", "4i", 0.474, 0, 0.2499]]}}, "notes_on_the_results": {"notes": ["Through its 6 Te, Tl shares edges with 2 Tl and 4 Th. Through its 6 Te, Th shares edges with 2 Tl and 4 Th. That count leaves out Cs.", "No moments survive from a start with parallel spins.", "The band gap is indirect, from the zone-boundary point k = (0, 0, 0.5) to the zone-boundary point k = (1, 0, 0). The least direct gap lies at a point near k = (0.57, 0, 0.25). Here k is in the reciprocal axes of the conventional cell."], "on_the_method": {"known_error": "On compounds with a large volume per atom in our tests, it missed measured formation enthalpies by 0.06 eV per atom and volumes by 1.7% on average. Its competing phases and elements may have used any of our builds. Put on one zero, their energies agreed within 0.13 meV per atom in nine of ten, but about one magnetic run in fifty ended in another state."}}, "run_times": {"relaxation_and_ground_state": ["The learned potential PET-MAD, first guess at the structure, which DFT may not use (12 atoms): 15 s on 4 vCPUs (Intel Xeon).", "Our DFT code, r²SCAN+rVV10 single point, 2 runs (12 atoms): 23 s (15 k-points) and 56 s (20 k-points, spin-polarised) on 4 vCPUs (Intel Xeon).", "Our DFT code, r²SCAN+rVV10 relaxation, 2 runs (12 atoms): 12 s (96 k-points, 2 steps) and 24 s (20 k-points, 7 steps) on 16 vCPUs (Intel Xeon).", "Our DFT code, r²SCAN+rVV10 single point with band energies, 3 runs (12 atoms, 20 k-points): from 10 s (bands at 22 k-points) to 18 s (bands at 53 k-points) on 16 vCPUs (Intel Xeon), summing to 43 s.", "Our DFT code, r²SCAN+rVV10+SOC single point with band energies, 2 runs (12 atoms, 15 k-points): 18 s (bands at 10 k-points) and 33 s (with a search for the band edges over many further k-points) on 16 vCPUs (Intel Xeon).", "Together these used 41 vCPU-minutes."]}}